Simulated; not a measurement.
{"material": "amorphous Si₈₅P₁₅ oxide", "nominal_atomic_percent": {"O": 67.48, "P": 4.88, "Si": 27.64}, "how_its_cells_were_made": "The learned potential PET-MAD-S 1.6 cooled 6 melts of about 100 atoms (starting temperature 4200 to 4500 K) at 92 to 99 K/ps, with its pressure corrected to DFT's, to 45% of their starting temperature, and then to 300 K in a few ps. VASP, in r²SCAN+rVV10 without spin, then relaxed each glass's atoms and volume at 0 K. Springs kept the hot anions from pairing. So fast a quench leaves more disorder than a real glass has, and the composition may really crystallise or unmix.", "cell": "Number 6 of 6. One cell's values scatter about the glass's.", "atoms_in_the_cell": {"O": 69, "P": 6, "Si": 27}, "structure": {"method": "A learned potential's quench, last relaxed in r²SCAN+rVV10 by our DFT code.", "cubic_cell_side_angstrom": 11.385, "positions_angstrom": {"O": [[4.77, 11.31, 1.46], [5.23, 3.89, 10.27], [2.74, 6.13, 7.22], [6.69, 9.91, 7.05], [5.86, 8.32, 3.51], [9.94, 0.55, 5.17], [5.52, 8.41, 0.49], [1.89, 3.77, 8.28], [0.53, 2.66, 6.6], [5.1, 7.7, 6.93], [1.83, 1.25, 11.04], [4.78, 5.86, 8.7], [6.88, 4.35, 3.28], [2.99, 2.05, 6.18], [7.31, 7.68, 5.65], [11.12, 11.34, 0.4], [3.07, 1.04, 3.14], [5.0, 10.13, 5.2], [8.11, 9.52, 4.03], [10.01, 9.54, 2.3], [10.7, 5.94, 2.43], [5.85, 5.98, 1.39], [9.11, 4.97, 7.22], [3.58, 1.43, 8.73], [2.57, 3.46, 2.34], [1.35, 2.41, 4.31], [9.23, 5.07, 4.38], [8.25, 2.54, 7.39], [3.33, 8.25, 8.65], [1.78, 5.9, 9.69], [10.83, 3.25, 8.89], [3.65, 7.64, 4.63], [7.91, 8.31, 10.78], [8.14, 7.02, 3.15], [9.47, 6.56, 9.32], [1.19, 1.37, 8.64], [7.2, 4.29, 5.88], [5.65, 1.67, 11.13], [5.22, 3.49, 1.39], [3.54, 9.8, 3.2], [4.45, 5.23, 3.48], [1.9, 10.51, 9.13], [3.8, 6.55, 11.13], [1.86, 6.0, 3.46], [0.17, 5.6, 7.65], [0.71, 8.4, 8.34], [1.38, 6.13, 0.83], [7.44, 3.47, 0.12], [2.05, 10.85, 1.36], [1.82, 8.31, 10.74], [0.9, 1.56, 1.99], [10.36, 7.67, 4.24], [0.23, 9.99, 4.3], [7.0, 4.56, 8.36], [0.81, 8.14, 2.45], [3.79, 11.21, 10.47], [6.33, 10.57, 10.76], [7.35, 7.73, 8.31], [10.78, 10.1, 6.81], [8.5, 2.57, 4.34], [4.82, 3.38, 7.63], [7.2, 0.42, 5.23], [8.58, 0.39, 2.96], [3.71, 7.33, 2.12], [1.16, 0.39, 5.79], [7.53, 9.81, 1.5], [5.21, 0.82, 6.78], [9.57, 9.15, 8.93], [10.04, 7.52, 7.0]], "P": [[1.53, 1.87, 5.76], [7.93, 3.95, 7.26], [0.67, 2.75, 8.31], [2.06, 2.21, 2.85], [1.02, 0.5, 0.75], [6.02, 3.15, 0.05]], "Si": [[4.76, 7.08, 0.92], [10.65, 8.83, 7.76], [2.19, 6.74, 10.99], [5.6, 4.75, 2.41], [1.65, 5.4, 8.19], [8.57, 7.94, 9.37], [3.41, 6.49, 3.48], [11.13, 10.93, 5.51], [6.06, 11.03, 6.06], [7.36, 8.1, 4.09], [8.58, 10.21, 2.62], [4.51, 8.97, 4.17], [3.98, 7.0, 7.86], [8.52, 0.98, 4.47], [2.51, 0.56, 9.63], [4.2, 1.91, 7.37], [5.13, 0.15, 11.25], [5.43, 4.4, 8.74], [11.05, 8.85, 3.32], [0.84, 6.51, 2.29], [3.4, 11.06, 2.25], [9.6, 6.39, 3.54], [1.96, 8.92, 9.24], [6.62, 8.27, 7.0], [7.95, 4.07, 4.44], [6.85, 9.25, 0.16], [10.05, 6.11, 7.85]]}}, "density": {"method": "The volume that VASP's r²SCAN+rVV10 gave after the learned potential's quench.", "known_error": "It was 4% from the measured density (root mean square) in 45 oxide glasses and dense films.", "g_per_cm3": 2.3}, "thermal_conductivity": {"method": "Calculated by the harmonic theory of Allen and Feldman, in r²SCAN+rVV10 without spin, by our plane-wave PAW DFT code. That relaxed the cell's atoms again at its volume, to 0.003 eV/Å, and found its force constants by perturbation theory, at 500 eV and Γ. They were interpolated to 4×4×4 wavevectors, with the long-ranged forces of the Born charges. A mode's diffusivity sums its couplings to the others by the heat flux, and we gave that sum's delta function a Gaussian's standard deviation of 1.5 meV, which is four spacings of the lower half of the modes. The modes have Bose–Einstein statistics, and the structure is frozen at every temperature. Anharmonicity, the long free paths of sound waves, any electrons' heat and a film's interfaces are left out.", "known_error": "It usually reads low, and it failed its check on films. For about 55 bulk oxide glasses at room temperature, it gave a median 0.8 of the measured value, and 0.65 to 1.1 for eight in ten. About a quarter of those were measured as diffusivities, which we multiplied by our own heat capacities. For 19 oxide and nitride films the median was 0.8 too, but that range was 0.5 to 1.6, and it predicted the changes between one laboratory's films no better than assuming none. In–Zn and In–Ga–Zn oxides read 0.45 to 0.75, and no oxide of Hf or Zr could be checked. Other temperatures are nearly unchecked, and the cold values can be much lower still, as Si₃N₄'s was at 100 K.", "at_300_k_w_per_m_k": 0.863, "along_x_y_and_z_at_300_k_w_per_m_k": [0.86, 0.9, 0.828], "by_temperature_w_per_m_k": {"100 K": 0.414, "150 K": 0.584, "200 K": 0.706, "250 K": 0.795, "300 K": 0.863, "400 K": 0.956, "500 K": 1.02, "600 K": 1.05}}, "dielectric_response": {"method": "Perturbation theory in r²SCAN+rVV10 by our DFT code, on a shifted 2×2×2 mesh, with the ions' part from the harmonic modes at Γ. One soft mode can dominate that part in a cell.", "known_error": "These weren't themselves checked against measurements. In 356 oxide cells both constants were a median 2% above those of a method in VASP, whose static constant erred by about 25% against measured oxides. That one was 1.6 to 1.8 times too high for five of nine films with much La or Zr, and only 0.4 to 0.6 of the four highest measured constants, those of Nb₂O₅, SrTa₂O₆, LaLuO₃ and a bismuth borate.", "electronic_dielectric_constant": 2.19, "static_dielectric_constant": 4.04, "mean_born_charges_e": {"O": -1.57, "P": 3.36, "Si": 3.26}}, "run_times": ["r²SCAN+rVV10 relaxation, perturbation theory with a field and Allen–Feldman sums in our DFT code (102 atoms): 447 s on 16 vCPUs (AMD EPYC)."]}